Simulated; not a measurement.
{"formula": "CuRhF6", "space_group": "P-31c", "property": "magnetic ground state among collinear orders", "method": {"name": "r²SCAN", "program": "dft", "known_error": "On insulators without a U in our tests, it told rightly whether a magnet has a net moment or is an antiferromagnet in 124 of 135, missed measured ordered moments by 0.4 μB on average, and gave an order to 9 of 22 that really have none. Its competing phases and elements may have used any of our builds. Put on one zero, their energies agreed within 0.13 meV per atom in nine of ten, but about one magnetic run in fifty ended in another state."}, "notes": ["The moments are spins alone, and a site's is that within a sphere whose radius is about 0.4 of its atom's shortest bond. That holds only a third to three quarters of a 4d or 5d ion's spin."], "caution": "Some of these results are doubtful; see the notes after them.", "values": {"magnetic_order": "ferromagnetic", "kind_of_order_is_decided_in_this_method": true, "net_moment_μB_per_formula_unit": 2.0, "magnetisation_T": 0.26, "site_moments_μB": {"Cu": 0.99, "Rh": 0.34, "F": 0.1}, "list_of_orders": [{"order": "parallel spins", "energy_meV_per_magnetic_atom": 0}, {"order": "spins opposed in 2/3 of the Cu–Cu pairs at 4.79 Å and 2/3 at 5.29 Å", "energy_meV_per_magnetic_atom": 39}, {"order": "spins opposed in none of the Cu–Cu pairs at 4.79 Å and half at 5.29 Å", "energy_meV_per_magnetic_atom": 40}, {"order": "spins opposed in 2/3 of the Cu–Cu pairs at 4.79 Å and half at 5.29 Å", "energy_meV_per_magnetic_atom": 61}]}, "structure": {"cell": {"a": 4.794, "c": 9.015}, "sites": [["Cu", "2c", "1/3", "2/3", 0.25], ["Rh", "2b", 0, 0, 0], ["F", "12i", 0.0075, 0.3353, 0.1245]], "relaxed_in": "r²SCAN", "starting_structure": "a calculated one from the Alexandria database"}, "ground_state": {"method": "r²SCAN", "program": "dft", "energy_above_hull_meV_per_atom": 9}, "notes_on_the_results": {"notes": ["By their coarse meshes of k-points, the list's energies can be several meV off.", "The crystal lies 9 meV per atom above another structure of this formula, one from OQMD in space group R-3.", "This is the lowest state found from eight collinear starts. The list's distances and energies, per Cu, are from rougher runs with fewer k-points, on the structure relaxed from parallel spins. With the two compared states relaxed and with the full k-points, the best other state lies 38 meV per Cu higher. The list leaves out further states, from +82 up.", "Without a U, the gap in r²SCAN of a compound with moments on an open d shell can be several times too narrow.", "The ground state leaves out spin–orbit coupling, which is strong on Rh, and can change or remove the moments, and with them the order and any gap."]}}